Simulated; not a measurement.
{"formula": "HgZn3Se4", "space_group": "Pmn2_1", "property": "point defect", "of": {"defect": "Zn on Hg's site"}, "method": {"name": "r²SCAN+rVV10 supercell at one k-point, searched from several starting structures in PBEsol, corrected for its size, and set against HSE06's band edges", "program": "VASP 6.6.1, with our DFT code for the band edges and the permittivity, and pydefect 0.10.1 for the correction", "known_error": "This sort of defect wasn't checked systematically, but donors' levels deeper than 0.1 eV were 0.4 eV from measured ones on average, and anion vacancies' 0.6 eV; formation energies were 0.5 eV off for Schottky and Frenkel pairs, nearly all in halides, and a like calculation of neutral oxygen vacancies was 0.8 eV off."}, "notes": ["Charges from +2 to −2 were calculated, in a supercell of 48 atoms whose images lie 9.7 Å apart. There, at one mean-value k-point, away from Γ, VASP relaxed 15 defect structures with PBEsol, and then, with r²SCAN+rVV10, the best at each charge that the defect held. A relaxation stops, often at its first step in the second functional, once it is predicted to gain under 4 meV more in the first or 8 meV in the second, and that gain is counted. One that runs out of steps may have up to 50 meV left. The size correction (after Kumagai and Oba) uses a static permittivity of 10.9 to 11.7 by axis.", "An electron that might trap itself beside it wasn't sought. Only the nearest neighbours are listed, so longer bonds may be left out.", "The remaining notes are on the crystal's structure and ground state.", "Without spin–orbit coupling, a narrow gap in r²SCAN+rVV10 of a compound of Sb, Te, Hg or Tl can be too wide as well as too narrow."], "structure": {"cell": {"a": 8.127, "b": 7.031, "c": 6.69}, "sites": [["Hg", "2a", 0, 0.1651, 0], ["Zn", "2a", 0, 0.8261, 0.4948], ["Zn", "4b", 0.2495, 0.3357, 0.4927], ["Se", "2a", 0, 0.161, 0.3953], ["Se", "2a", 0, 0.8109, 0.86], ["Se", "4b", 0.2364, 0.6579, 0.3583]], "relaxed_in": "r²SCAN+rVV10", "starting_structure": "a calculated one from the Alexandria database"}, "values": {"host_band_gap_eV": 1.69, "stable_charges": [0], "transition_levels": [], "formation_energy_with_fermi_level_at_valence_band_top_eV": {"0": 0.01}, "formation_energy_with_fermi_level_in_mid_gap_eV": 0.01, "growth_for_these_energies": {"favours_the_defect": "most", "chemical_potentials_from_elements_at_0_K_eV": {"Zn": -1.15, "Hg": 0.0}, "in_equilibrium_with": ["the phases into which the crystal would decompose, in its place", "solid HgSe from the Materials Project", "solid ZnSe from the Materials Project"]}}, "ground_state": {"method": "r²SCAN+rVV10", "program": "our DFT code", "energy_above_hull_meV_per_atom": 15, "magnetic_order": "none"}, "notes_on_the_results": {"notes": ["Aligned by the mean electrostatic potential, HSE06's valence-band top lies 0.30 eV below r²SCAN+rVV10's, and its conduction-band bottom 0.28 eV above r²SCAN+rVV10's, whose gap is 1.12 eV with the supercell's settings. These values leave out spin–orbit coupling, which narrows the ground state's gap by 0.10 eV. Unless it is said below, a deep level stays put while those edges move, so its depth changes by that edge's shift.", "The defect is neutral at every Fermi level, with no level in the gap.", "At a charge of 0, it has 4 Se at 2.48 Å, where Hg had 4 Se at 2.65 Å.", "These energies put the crystal 15 meV per atom above its competing phases of other formulas, which is within the functional's error, so it is taken as level with them, which narrows the chemical potentials' range or fixes them."]}, "run_times": {"this_property": ["Our DFT code, r²SCAN single point, 2 runs (16 atoms): 26 s (36 k-points) and 62 s (96 k-points) on 4 vCPUs (Intel Xeon).", "Our DFT code, r²SCAN single point with band energies (16 atoms, 36 k-points, bands at 72 k-points): 19 s on 16 vCPUs (AMD EPYC).", "Our DFT code, r²SCAN single point with band energies, 2 runs (16 atoms): 12 s (36 k-points, bands at 5 k-points) and 51 s (54 k-points, bands at 4 k-points) on 4 vCPUs.", "Our DFT code, HSE06 single point (16 atoms, 54 k-points): 4.9 min on 16 vCPUs (AMD EPYC).", "Our DFT code, r²SCAN DFPT Γ-point phonons, permittivity and Born charges with their ground state (16 atoms, 72 k-points, 150-point k-mesh for the density and further k-points of its own for the field's response): 16 min on 4 vCPUs (Intel Xeon 6975P-C).", "pydefect, finite-size charge corrections, 12 runs: 2 to 3 s each on 4 vCPUs (AMD EPYC), summing to 31 s.", "Its runs, timed or not, include those on the perfect crystal, and any on an element, but not those behind its hull of competing phases."]}}